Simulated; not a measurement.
{"subject": "Segregation of B in place of Si to the (112)[1-10] symmetric tilt boundary of WSi2 (C11b)", "series": ["Guests in place of Si at the (112)[1-10] symmetric tilt boundary of WSi2 (C11b), in which the guest changes", "B in place of Si at the grain boundaries of WSi2 (C11b), in which the boundary changes"], "method": "Plane-wave PAW r²SCAN, at a cutoff of 330 eV, with no spin–orbit coupling, zero-point energy or entropy. The periodic cell has 168 sites and one guest for every 0.82 nm² of the boundary, 9.1 Å from its images. Its size is fixed, and its second boundary, whose atoms are held, is 14.1 Å away. The learned potential PET-MAD proposed forms at the boundary from 36 starts. r²SCAN relaxed 3 of those forms, mostly the likeliest to be lowest. The perfect crystal, in a cell of 81 sites, was searched likewise. Throughout, the perfect crystal included, the guest replaces one Si atom. It may prefer another sort of site, which isn't compared here. A guest beside a vacancy wasn't tried, and a large one may lie lower there. Relaxations ran to 0.015 eV/Å, looser than the program's default, on 5 k-points with a Gaussian smearing of 0.25 eV. Each energy is a single point on 24 k-points, at a smearing of 0.15 eV, with a search for lower electronic states, extrapolated to no smearing. In those the program solves a few k-points and interpolates to the rest, which isn't its default, and the search's trials take a coarser mesh. The other cells' meshes are about as dense. The other methods are such single points on r²SCAN's lowest structures, scaled to their own volume of WSi2: PBEsol (330 eV, lengths × 0.9988) and RPBE (330 eV, lengths × 1.011). Neighbours are an element's atoms up to 1.25 times as far as its nearest. A Bader charge is left out where the program warned that the basins are ill-defined. A segregation energy is a form's energy less that of the guest's lowest form in the perfect crystal, so a negative one means that the boundary binds it. Whether the guest would dissolve or precipitate isn't tested.", "known_errors": "In our tests on 6 cases in conducting compounds, twice the area moved the lowest segregation energy by 0.03 eV on average (3% of the mean size, and at most 0.05 eV), and the change in the work of separation by 0.02 eV on average (2% of the mean size, and at most 0.03 eV). Harder searches on other potentials found a form over 0.05 eV lower, in the bulk or at the boundary, in 1 of 20 random cases, and on the faces in 1 of 20. The wider cells were of NiAl, RuAl and TiN, the searches were in those, ZrN and TaN, and neither had a silicide or an antisite. In MoSi2 and WSi2 a defect's energy can converge slowly with the cell's size. So a weak binding's sign may differ at a lower coverage. For Si sites at this twin the two cells' errors mostly cancel, so the perfect crystal's usual cell is kept. ", "lab_check": "Too few measurements could be compared to pass or fail our segregation energies in conducting compounds. Against the only one, a loosely measured free energy in NiAl, r²SCAN bound the guest too strongly, by 438% of the measured size.", "clean_boundary": {"method": "r²SCAN", "crystal": "C11b", "disorientation_deg": 60.27, "energy_J_m2": 1.663, "excess_volume_A": 0.39, "work_of_separation_J_m2": 3.43, "roomiest_hole_radius_A": 2.3, "roomiest_hole_radius_in_the_bulk_A": 1.74, "repeat_in_coincidence_cells": 1, "found_by": "A search of 8,055 trials on interatomic potentials, ranked by the learned PET-MAD, varied the grains' slide, the boundary's number of atoms and its repeat, at the crystal's composition. r²SCAN relaxed the lowest candidates, and this is the lowest of those that ended soundly, or the simplest that ties with it. Another form lies within 3% of its energy."}, "in_the_perfect_crystal": [{"form": "in place of Si", "r²SCAN": {"site_without_the_guest": {"neighbours": "9 Si at a mean 2.88 Å and 5 W at a mean 2.61 Å", "Voronoi_volume_A3": 13.4}, "guest_to_neighbours_A": {"Si": [2.38, 2.63, 2.63, 2.63, 2.63], "W": [2.51, 2.51, 2.51, 2.52, 2.77]}, "guest_Voronoi_volume_A3": 12.8, "largest_move_of_the_host_A": 0.08, "guest_Bader_charge_e": -0.55}}], "at_the_boundary": [{"form": "off its site, on the plane, with one Si site left empty 1.8 Å away", "such_places_per_nm2": 9.75, "r²SCAN": {"site_without_the_guest": {"neighbours": "4 Si at a mean 2.47 Å and 4 W at a mean 2.62 Å", "Voronoi_volume_A3": 14.0}, "guest_off_that_site_A": 1.77, "guest_to_neighbours_A": {"Si": [2.08], "W": [2.23, 2.23, 2.3, 2.3]}, "guest_Voronoi_volume_A3": 13.1, "largest_move_of_the_host_A": 1.32, "segregation_energy_eV": -1.51}}, {"form": "in place of Si, 3.6 Å from the plane (the tightest site)", "such_places_per_nm2": 9.75, "r²SCAN": {"site_without_the_guest": {"neighbours": "5 Si at a mean 2.57 Å and 5 W at a mean 2.60 Å", "Voronoi_volume_A3": 13.0}, "guest_to_neighbours_A": {"Si": [2.32, 2.32, 2.62, 2.71, 2.71], "W": [2.45, 2.48, 2.48, 2.48, 2.86]}, "guest_Voronoi_volume_A3": 12.2, "largest_move_of_the_host_A": 0.18, "guest_Bader_charge_e": -0.59, "segregation_energy_eV": -0.28}}], "lowest_form": {"segregation_energy_eV": {"r²SCAN": -1.51, "PBEsol": -1.46, "RPBE": -1.43}, "agreement": "The methods agree on the sign. In r²SCAN, PBEsol and RPBE the boundary binds the guest. They span 0.08 eV, or 5% of the largest."}, "cohesion": {"method": "The cell is parted at the weakest cut that was found for the clean boundary (others may be as weak) by 13 Å of vacuum, with a dipole correction, and relaxed. The change in the work of separation is the guest's energy on the faces less that in its lowest form at the boundary (Rice and Wang's measure), so a positive one strengthens it and a negative one embrittles it. This is ideal brittle parting, with no plasticity, and it matters only as far as the guest gathers there. r²SCAN relaxed 4 of the potential's forms on the faces.", "lab_check": "Too few measurements could be compared to pass or fail our changes to cohesion in conducting compounds. r²SCAN had the right sign for 0 of 2 guests that mechanical tests find to strengthen NiAl's boundaries, or for 2 of 2 with the guest left where the cut finds it. No other compound was checked.", "with_the_guest_in_its_lowest_form_on_or_just_under_either_face": {"form": "0.7 Å beneath the outermost plane of a face that ends in Si, though open to the vacuum, with one Si site left empty 3.2 Å away", "r²SCAN": {"site_without_the_guest": {"neighbours": "1 Si at a mean 2.33 Å and 3 W at a mean 2.60 Å"}, "guest_off_that_site_A": 3.25, "guest_to_neighbours_A": {"Si": [1.98, 1.98, 2.04], "W": [2.39, 2.44, 2.53]}, "largest_move_of_the_host_A": 0.3, "guest_Bader_charge_e": -1.89, "change_in_work_function_eV": -0.32, "segregation_energy_eV": -0.36}, "change_in_work_of_separation_eV_per_guest": {"r²SCAN": 1.14, "PBEsol": 1.15, "RPBE": 1.16}, "at_this_coverage": {"r²SCAN": {"J_m2": 0.22, "percent_of_the_clean_work": 6.5}}, "agreement": "The methods agree on the sign. In r²SCAN, PBEsol and RPBE it raises the work of separation of the boundary. They span 0.02 eV, or 2% of the largest."}, "with_the_guest_left_where_that_cut_finds_it": "That cut misses the guest, which stays 1.7 Å under a face."}, "structure": {"about": "The lowest form at the boundary, relaxed in r²SCAN, in Å, from the guest outwards. The boundary is normal to z.", "cell": [[9.084, 0.0, 0.0], [4.542, 9.029, 0.0], [0.0, 0.0, 28.266]], "atoms": "B 0.00 0.00 0.00; Si 0.00 2.08 0.00; W 2.21 0.29 0.00; W -2.21 0.30 0.00; W 0.00 -0.86 2.13; W 0.00 -0.86 -2.13; Si 2.29 -1.90 -1.35; Si 2.29 -1.90 1.35; Si -2.29 -1.90 1.35; Si -2.29 -1.90 -1.35; Si 0.00 -3.16 1.11; Si 0.00 -3.16 -1.11; Si 2.24 0.32 2.70; Si -2.24 0.32 2.70; Si -2.24 0.32 -2.70; Si 2.24 0.32 -2.70; Si 0.00 1.43 3.38; Si 0.00 1.43 -3.38; Si 2.25 2.61 1.35; Si 2.25 2.61 -1.35; Si -2.25 2.61 1.35; Si -2.25 2.61 -1.35; W 0.00 3.70 2.12; W 0.00 3.70 -2.12; Si 0.00 -3.06 3.52; Si 0.00 -3.06 -3.52; W 2.28 -4.17 0.00; W -2.28 -4.17 0.00; Si 0.00 -0.82 4.73; Si 0.00 -0.82 -4.73; Si 4.54 1.38 -1.11; Si 4.54 1.38 1.11; W -2.27 -1.95 4.08; W 2.27 -1.95 4.08; W -2.27 -1.95 -4.08; W 2.27 -1.95 -4.08; W -4.54 -0.83 2.20; W -4.54 -0.83 -2.20; W 2.27 2.56 4.06; W -2.27 2.56 4.06; W 2.27 2.56 -4.06; W -2.27 2.56 -4.07; Si 2.27 -4.21 2.74; Si 2.27 -4.21 -2.74; Si -2.27 -4.21 2.74; Si -2.27 -4.21 -2.74; Si -4.54 -3.12 1.11; Si -4.54 -3.12 -1.11; Si -2.27 0.31 5.38; Si 2.27 0.31 5.38; Si -2.27 0.31 -5.38; Si 2.27 0.31 -5.38; Si 4.54 1.41 3.54; Si 4.54 1.42 -3.54; Si 0.00 3.66 4.71; Si 0.00 3.66 -4.71; W 0.00 1.42 6.05; W 0.00 1.42 -6.05; W 4.54 3.68 2.20; W 4.54 3.68 -2.20; Si -4.54 -3.10 3.53; Si -4.54 -3.10 -3.53; Si -4.54 -0.84 4.74; Si -4.54 -0.84 -4.74; W 0.00 -3.10 6.08; W 0.00 -3.10 -6.08; Si -2.27 -4.21 5.39; Si 2.27 -4.21 5.39; Si -2.27 -4.21 -5.39; Si 2.27 -4.21 -5.39; Si -2.27 -1.97 6.69; Si -2.27 -1.97 -6.69; Si 2.27 -1.97 6.69; Si 2.27 -1.97 -6.69; Si 0.00 -0.83 7.39; Si 0.00 -0.83 -7.39; Si -2.27 2.54 6.69; Si -2.27 2.54 -6.69; Si 2.27 2.54 6.69; Si 2.27 2.54 -6.69; Si 4.54 3.68 4.73; Si 4.54 3.68 -4.73; W 4.54 1.42 6.09; W 4.54 1.42 -6.09; W -4.54 -3.10 6.08; W -4.54 -3.10 -6.08; Si 0.00 3.68 7.38; Si 0.00 3.68 -7.38; W -2.27 0.28 8.01; W 2.27 0.28 8.01; W -2.27 0.28 -8.01; W 2.27 0.28 -8.01; Si -4.54 -0.84 7.39; Si -4.54 -0.84 -7.39; Si 0.00 1.40 8.68; Si 0.00 1.40 -8.68; Si 0.00 -3.12 8.69; Si 0.00 -3.12 -8.69; W -2.27 -4.23 8.01; W 2.27 -4.23 8.01; W -2.27 -4.23 -8.01; W 2.27 -4.23 -8.01; Si 4.54 3.68 7.39; Si 4.54 3.68 -7.39; Si -2.27 -1.98 9.36; Si 2.27 -1.98 9.36; Si -2.27 -1.98 -9.36; Si 2.27 -1.98 -9.36; Si 4.54 1.40 8.69; Si 4.54 1.40 -8.69; Si -2.27 2.54 9.36; Si 2.27 2.54 9.36; Si -2.27 2.54 -9.36; Si 2.27 2.54 -9.36; W 0.00 -0.86 10.02; W 0.00 -0.86 -10.02; Si -4.54 -3.12 8.69; Si -4.54 -3.12 -8.69; W 0.00 3.66 10.02; W 0.00 3.66 -10.02; Si -2.27 0.28 10.56; Si -2.27 0.28 -10.56; Si 2.27 0.28 10.56; Si 2.27 0.28 -10.56; W -4.54 -0.86 10.02; W -4.54 -0.86 -10.02; Si 0.00 1.39 11.35; Si 0.00 1.39 -11.35; W 4.54 3.66 10.02; W 4.54 3.66 -10.02; Si -2.27 -4.24 10.56; Si -2.27 -4.24 -10.57; Si 2.27 -4.24 10.56; Si 2.27 -4.24 -10.57; Si 0.00 -3.12 11.36; Si 0.00 -3.12 -11.36; W -2.27 -1.99 11.91; W -2.27 -1.99 -11.91; W 2.27 -1.99 11.91; W 2.27 -1.99 -11.91; Si 4.54 1.39 11.36; Si 4.54 1.39 -11.36; W -2.27 2.53 11.91; W -2.27 2.53 -11.91; W 2.27 2.53 11.91; W 2.27 2.53 -11.91; Si -4.54 -3.12 11.35; Si -4.54 -3.12 -11.36; Si 0.00 -0.95 12.79; Si 0.00 -0.95 -12.79; Si -2.27 0.33 13.01; Si -2.27 0.33 -13.01; Si 2.27 0.33 13.01; Si 2.27 0.33 -13.01; Si 0.00 3.57 12.79; Si 0.00 3.57 -12.79; Si -4.54 -0.95 12.79; Si -4.54 -0.95 -12.79; Si -2.27 -4.19 13.01; Si -2.27 -4.19 -13.01; Si 2.27 -4.19 13.01; Si 2.27 -4.19 -13.01; Si 4.54 3.57 12.79; Si 4.54 3.57 -12.79; W 0.00 1.35 14.13; W 0.00 -3.16 14.13; W 4.54 1.35 14.13; W -4.54 -3.16 14.13"}, "run_times": ["relaxations with the learned potential PET-MAD, which propose the guest's sites, 3 runs (81 to 168 atoms): 51 to 193 s each on 16 vCPUs (AMD EPYC, Intel Xeon).", "r²SCAN relaxation, 12 runs (81 to 168 atoms): 54 to 632 s each on 8 vCPUs (AMD EPYC, Intel Xeon).", "r²SCAN single point, with a search for lower electronic states, in the DFT code, 2 runs (81 atoms): 180 to 256 s each on 8 vCPUs (AMD EPYC).", "PBEsol stresses of the perfect crystal, for its lattice, in the DFT code (3 atoms): 22 s on 16 vCPUs (AMD EPYC).", "PBEsol single point, with a search for lower electronic states, in the DFT code, 2 runs (81 atoms): 115 to 117 s each on 8 vCPUs (AMD EPYC).", "RPBE stresses of the perfect crystal, for its lattice, in the DFT code (3 atoms): 25 s on 16 vCPUs (AMD EPYC).", "RPBE single point, with a search for lower electronic states, in the DFT code, 2 runs (81 atoms): 135 to 165 s each on 8 vCPUs (AMD EPYC, Intel Xeon).", "r²SCAN single point, with a search for lower electronic states, in the DFT code, 3 runs (168 atoms): 44 to 66 s each on one H100.", "r²SCAN single point, with a search for lower electronic states, in the DFT code, 2 runs (168 atoms): 508 to 518 s each on 16 vCPUs (AMD EPYC, Intel Xeon).", "PBEsol single point, with a search for lower electronic states, in the DFT code (168 atoms): 625 s on 16 vCPUs (Intel Xeon).", "PBEsol single point, with a search for lower electronic states, in the DFT code, 3 runs (168 atoms): 26 to 46 s each on one H200.", "RPBE single point, with a search for lower electronic states, in the DFT code (168 atoms): 401 s on 16 vCPUs (AMD EPYC).", "RPBE single point, with a search for lower electronic states, in the DFT code, 2 runs (168 atoms): 21 to 28 s each on one H200.", "r²SCAN relaxation, 2 runs (168 atoms): 12 s each on one H100.", "r²SCAN single point, with a search for lower electronic states, in the DFT code (168 atoms): 48 s on one H200.", "PBEsol single point, with a search for lower electronic states, in the DFT code (168 atoms): 27 s on one H100.", "RPBE single point, with a search for lower electronic states, in the DFT code, 2 runs (168 atoms): 27 to 28 s each on one H100."]}